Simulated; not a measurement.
{"formula": "Sr2HfO4", "space_group": "I4/mmm", "property": "point defect", "of": {"defect": "interstitial O"}, "method": {"name": "HSE06 supercell at one k-point, with the atoms held where r²SCAN left them after a search in PBEsol, and corrected for its size", "program": "VASP 6.6.1, with our DFT code for the band gap and the permittivities, and pydefect 0.10.1 for the correction"}, "notes": ["Charges from 0 to −2 were calculated, in a supercell of 63 atoms whose images lie 10.8 Å apart. There, at one mean-value k-point, away from Γ, VASP relaxed nine defect structures with PBEsol, and then, with r²SCAN, the best at each charge that the defect held. A relaxation stops, often at its first step in the second functional, once it is predicted to gain under 4 meV more in the first or 8 meV in the second, and that gain is counted. One that runs out of steps may have up to 50 meV left. The size correction (after Kumagai and Oba) uses a static permittivity of 16 to 92 by axis.", "VASP then ran HSE06 on three of the defect's structures and on the perfect cell, with the atoms held. Those are the states that were stable in r²SCAN or might become so, and the hybrid hasn't tested any other charge. The valence-band top is the perfect cell's highest level, moved by r²SCAN's step from its k-point to the true top, and the gap of 5.3 eV is HSE06's by our DFT code. These values leave out spin–orbit coupling, which hardly changes the ground state's gap.", "Only its likeliest places were calculated, so a lower one may have been missed. Only the nearest neighbours are listed, so longer bonds may be left out.", "The remaining notes are on the crystal's structure and ground state.", "The gap in r²SCAN is typically 20 to 30% too narrow, by our tests."], "caution": "Some of these results are doubtful; see the notes after them.", "structure": {"cell": {"a": 4.09, "c": 12.745}, "sites": [["Sr", "4e", 0, 0, 0.3526], ["Hf", "2a", 0, 0, 0], ["O", "4c", 0, 0.5, 0], ["O", "4e", 0, 0, 0.1643]], "relaxed_in": "r²SCAN", "starting_structure": "a calculated one from the Materials Project"}, "values": {"host_band_gap_eV": 5.27, "stable_charges": [0, -2], "further_charges_may_be_stable": true, "transition_levels": [{"charges": "0/-2", "above_valence_band_eV": 2.42, "below_conduction_band_eV": 2.85}]}, "ground_state": {"method": "r²SCAN", "program": "our DFT code", "energy_above_hull_meV_per_atom": 25, "magnetic_order": "none"}, "notes_on_the_results": {"notes": ["The perfect crystal gains by a distortion that a defect or a carrier set off in another calculation, so it is probably unstable at 0 K, and these numbers are for the undistorted form.", "As the Fermi level rises through the gap, the defect's charge goes from 0 to −2. (0/−2) lies 2.42 eV above the valence-band top and 2.85 eV below the conduction-band bottom. It takes more than one electron at once (negative U), and there the charge −1 lies 0.21 eV higher. No positive state was found to be stable in the gap.", "Counting from the valence-band top, the study from r²SCAN's energies, in the same gap, has (0/−2) at 2.33 eV.", "At a charge of −2, it has 4 Sr at 2.33 Å. At a charge of 0, it has 1 O at 1.49 Å, and one O atom has moved 0.8 Å away from it.", "At a charge of 0, HSE06 leaves a force of 0.7 eV/Å, net of any in the perfect cell, on an atom, so that state might gain up to some tenths of an eV by relaxing.", "No run was made at a positive charge, since the search stops where PBEsol shows no level of the defect's own for more holes, so such a state isn't ruled out.", "HSE06 often makes so wide a gap too narrow, by a few tenths of an eV or, in the widest, by over 2 eV, so levels may lie further from one edge or both than is given, and one just inside the true gap may be missed.", "The remaining notes are on the crystal's structure and ground state.", "Another structure of this formula, one from the Materials Project in space group P4_2/ncm, lies 13 meV per atom below the crystal."], "on_the_method": {"known_error": "This sort of defect wasn't checked systematically, but donors' levels deeper than 0.1 eV were 0.3 eV from measured ones on average, and anion vacancies' 0.5 eV."}}, "run_times": {"this_property": ["Our DFT code, r²SCAN single point (7 atoms, 100 k-points): 8 s on 4 vCPUs (AMD EPYC).", "Our DFT code, HSE06 single point with band energies (7 atoms, 75 k-points, bands at 3 k-points): 24 s on 16 vCPUs (AMD EPYC).", "Our DFT code, r²SCAN single point with band energies (7 atoms, 243 k-points, bands at 4 k-points): 8 s on 4 vCPUs (AMD EPYC).", "Our DFT code, r²SCAN DFPT Γ-point phonons, permittivity and Born charges with their ground state (7 atoms, 100 k-points, further k-points of its own for the field's response): 38 s on 4 vCPUs (AMD EPYC).", "pydefect, finite-size charge corrections, 8 runs: 2 to 3 s each on 4 vCPUs (AMD EPYC), summing to 20 s.", "Its runs, timed or not, include those on the perfect crystal, and the semilocal search for the defect's structures."]}}